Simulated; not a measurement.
{"formula": "La2O3", "space_group": "P-3m1", "property": "electronic permittivity and Born charges", "method": {"name": "HSE06 perturbation theory, with the ions held, on the structure from r²SCAN", "program": "dft", "known_error": "In our tests of HSE06 on 19 crystals without moments, the electronic permittivity was typically 2% from the measured one, and at worst 35% too low."}, "notes": ["The indices and the reflectance, at normal incidence, hold well below the gap and above the vibrations, and the polarisability is by Clausius and Mossotti's relation. A single permittivity is a mean over directions, and the single index and the reflectance follow from the mean electronic permittivity. The principal indices are listed lowest first, and the birefringence is their spread.", "Tensors have x along a and y in the plane of a and b, and a Born tensor is that of the atom at its site's listed position, with a row for each direction of the field. An element's sites are numbered in the structure's order.", "The structure's stability wasn't tested in HSE06.", "The remaining notes are on the crystal's structure and ground state.", "The gap in r²SCAN is typically 20 to 30% too narrow, by our tests."], "caution": "The crystal's structure or ground state is in some doubt; see the notes after the results.", "values": {"electronic_permittivity": 4.16, "refractive_index": 2.04, "principal_refractive_indices": [2.022, 2.049, 2.049], "birefringence": 0.027, "reflectance_below_the_gap": 0.117, "electronic_polarisability_Å3_per_formula_unit": 10.1, "electronic_permittivity_tensor": [[4.2, 0, 0], [0, 4.2, 0], [0, 0, 4.09]], "born_charges_e": [{"site": "La", "mean": 4.03, "tensor": [[4.15, 0, 0], [0, 4.15, 0], [0, 0, 3.77]]}, {"site": "O1", "mean": -2.63, "tensor": [[-2.68, 0, 0], [0, -2.68, 0], [0, 0, -2.54]]}, {"site": "O2", "mean": -2.71, "tensor": [[-2.81, 0, 0], [0, -2.81, 0], [0, 0, -2.5]]}]}, "measured": ["Measured: electronic permittivity 4 (from refractive index squared).", "Measured: electronic permittivity 4 (refractive index squared).", "Measured: refractive index 2.03 (at 589 nm).", "Measured: refractive index 1.89 (at 2000 nm).", "Measured: refractive index 2."], "structure": {"cell": {"a": 3.935, "c": 6.126}, "sites": [["La", "2d", "1/3", "2/3", 0.2461], ["O", "1a", 0, 0, 0], ["O", "2d", "1/3", "2/3", 0.6461]], "relaxed_in": "r²SCAN", "starting_structure": "a calculated one from the Alexandria database"}, "ground_state": {"method": "r²SCAN", "program": "dft", "energy_above_hull_meV_per_atom": 0, "magnetic_order": "none"}, "notes_on_the_results": {"notes": ["The remaining notes are on the crystal's structure and ground state.", "The crystal's relaxation moved far from the starting structure.", "The crystal's relaxation began in space group C2/m with 15 atoms in the primitive cell, and ended within 0.03 Å of the higher symmetry of space group P-3m1."]}, "run_times": {"this_property": ["HSE06 single point (5 atoms, 36 k-points): 5 s on 16 vCPUs (AMD EPYC).", "HSE06 DFPT permittivity and Born charges with their ground state (5 atoms, 36 k-points, further k-points of its own for the field's response): 16 s on 16 vCPUs (AMD EPYC).", "Together these used 5.6 vCPU-minutes."]}}